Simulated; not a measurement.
{"film": "amorphous In–Ga oxide (In:Ga = 1:2)", "defect": "one added H", "method": "Plane-wave PAW DFT in VASP 6.6.1, with the potentials In_d, Ga_d_GW, Zn, O and H, at 450 eV, in a periodic amorphous cell of about 72 metal atoms, made self-consistent at the one k-point (¼, ¼, ¼). Each run begins with a rough one in PBEsol, which in a charged cell gives a BRMIX warning, as it starts from neutral atoms. Every run is a single point at a structure that r²SCAN relaxed in our DFT code, in a cell that a learned potential had quenched. A defect's structure is a minimum from a search about one site. It needn't be the lowest there, nor its charge the stable one. The cell has one defect for about 100 O, and a uniform background cancels any charge. Its O are matched to the perfect film's by the least movement, which also names any vacant site, and a distance from the defect is from the nearest of that site and its H. r²SCAN and LAK are meta-GGAs, and HSE06 is a screened hybrid. A shift is a core electron's binding energy, as XPS sees it, less its element's mean in the perfect cell. An initial-state shift has no hole, and is that of the depth of r²SCAN's 1s level, for the metals too. A shift with the hole comes from the cost in total energy of taking an electron from one atom's O 1s, In 3d, Ga 2p or Zn 2p shell and out of the cell, while the valence electrons relax, without spin, and the atoms and the other core electrons are held. That cost less the 1s level's depth is set against its mean over eight O, or two atoms of that metal, drawn at random from the perfect cell, and the difference is added to the initial-state shift. A defect's cell is aligned with the perfect one on the levels of the half of the atoms that lie furthest from the defect. The atoms described are any hydroxyl's O, the nearest metal to any H on metal and, where electrons are trapped, the nearby metal or pair of metals whose spheres gain most s electrons in r²SCAN. Beside an H, those must also match the metals that hold the electrons in our DFT code. If that leaves no O or no metal, the most changed one is added, which is that within 4 Å whose 1s level the defect moves most, up or down. In, Ga and Zn count as bonded to O within 2.65, 2.35 and 2.5 Å, and to H within 2.45, 2.2 and 2.25, and H to O within 1.3.", "film's_making": "The film is modelled by 8 cubic, periodic and stoichiometric cells of 180 atoms, with no surface and no hydrogen of their own. A learned potential cooled each from a melt, at 10 K/ps from 1,900 to 700 K, at no pressure. r²SCAN relaxed the cells to zero pressure, though a cube keeps a shear stress of about 1 GPa, and aged them: it put a vacancy (neutral, and +2) or a proton at each O, or a hydride beside each metal atom, relaxed, undid that and relaxed again, and kept any form that was over 0.04 eV lower with no O–O or metal–metal bond. A wider search can still find lower ones. A sputtered or ALD film isn't made so, and its structure may differ.", "known_errors": "An initial-state shift can have the wrong sign beside a defect: in our first 450 or so defects, r²SCAN's hole added 0.4 to 1.0 eV at a hydroxyl, and took 0.3 to 1.0 eV from a metal with trapped electrons, 0.2 ± 0.1 from a hydride's metal and 0.1 ± 0.2 from an O beside a vacancy. Beside a charged defect that was alone, with no free carriers, the shifts would be roughly 0.2 eV higher for each positive charge and lower for each negative one, which can be 100% of them, and that isn't added. The few drawn atoms leave the zero of the shifts with a hole unsure by about 0.04 eV, or 8% of a shift of 0.5 eV. In five defects' cells, a cutoff of 600 eV or four k-points moved r²SCAN's shifts by at most 0.01 eV, or 2% of their mean size. Between gases, such shifts were within about 5% of those of PySCF with all electrons, though each metal had only two or three gases. No larger cell was tried, and no second code has repeated a film.", "lab_check": "Against hydroxyls' measured O 1s shifts in eight crystalline hydroxides and oxyhydroxides, r²SCAN's were 14% (0.16 eV) off on average, mostly too small, which passes our bar of 25%. LAK's and HSE06's were 12% off. In amorphous InGaZnO₄, ZnGa₂O₄ and ZnAl₂O₄, seven separations of O 1s from a metal's line, less the same in that metal's own oxide, were 92% (0.23 eV) off in r²SCAN, which misses that bar, though the sources themselves scatter by 0.1 to 0.3 eV. The shifts of metal–metal bonds in GaSe and InSe had the right sign and were 33% too small, but are too few for a test. No shift at a vacancy or a hydride was checked.", "series": "XPS shifts: added H atoms in amorphous In–Ga oxide (In:Ga = 1:2)", "cell": {"name": "cell 2, site 159", "atoms_with_no_defect": "In24 Ga48 O108", "side_Å": 13.1, "film's_density_g/cm³": 5.82}, "charge": "−1", "hydrogen_is": "a hydroxyl", "atoms_within_4_Å_of_the_defect_or_described_below,_by_their_numbers_in_this_cell,_xyz_in_Å": "H 180: 0.00 0.00 0.00; O 159: -0.26 -0.60 -0.72; O 138: 1.95 -0.70 1.08; In 20: 0.11 2.39 0.25; O 79: -1.89 1.47 -0.27; In 17: 1.04 -0.36 -2.42; O 133: -1.21 -1.36 1.99; In 6: -1.35 -2.35 0.15; In 22: -2.00 0.31 -1.93; In 15: 0.69 -1.02 2.71; O 96: 2.40 1.05 -1.47; Ga 43: 2.25 -2.20 0.04; In 23: 2.95 1.05 0.56; O 142: 0.66 -3.12 0.18; O 146: -2.70 -1.68 -1.50; O 75: -0.56 0.65 -3.41; O 104: -0.41 -2.12 -2.81; O 82: 2.50 -1.81 -1.78; O 89: 0.35 1.00 3.42; O 105: -1.62 2.55 2.13; Ga 26: -3.04 1.93 1.06", "about_this_form": ["In r²SCAN this form's highest filled level lies over the conduction edge or within 0.3 eV of it, so in a larger cell the band may take its electrons.", "Its H is bonded as at charge +1, and metals nearby trap the two further electrons. Except in Ga-rich films with no In, such forms nearly always lie over their site's form at +1 in HSE06, even with the Fermi level at the conduction edge.", "The film doesn't go back once this defect is undone, so its changes include a lasting rearrangement."], "atoms": [{"line": "O 1s of atom 159", "is": "a hydroxyl's O", "neighbours_(and_how_many_O_each_metal_has)": "In at 2.14 Å (6 O), In at 2.24 Å (6 O), In at 2.31 Å (5 O); H at 0.971 Å", "from_the_defect_Å": 0.97, "in_the_perfect_film": "In at 2.11 Å (6 O), In at 2.20 Å (5 O), In at 2.24 Å (5 O), In at 2.29 Å (6 O)", "moved_from_there_Å": 0.58, "initial-state_shift_in_r²SCAN_eV": 0.62, "of_which_the_change_from_the_perfect_film_eV": 0.65, "shift_with_the_hole_eV": {"r²SCAN": 0.92, "LAK": 1.01, "HSE06": 0.89}}, {"line": "In 3d of atom 20", "is": "a metal with a share of the trapped electrons", "neighbours": "O at 2.13, 2.21, 2.27 and 2.57 Å; nearest metal In at 3.15 Å", "from_the_defect_Å": 2.41, "in_the_perfect_film": "O at 2.01, 2.09, 2.20, 2.23 and 2.26 Å; nearest metal Ga at 3.04 Å", "moved_from_there_Å": 0.56, "s_electrons_gained_in_r²SCAN": 0.22, "initial-state_shift_in_r²SCAN_eV": -0.17, "of_which_the_change_from_the_perfect_film_eV": -0.53, "shift_with_the_hole_eV": {"r²SCAN": -0.95, "LAK": -0.97, "HSE06": -1.07}}, {"line": "In 3d of atom 23", "is": "a metal with a share of the trapped electrons", "neighbours": "O at 2.07, 2.08, 2.11 and 2.19 Å; nearest metal In at 3.15 Å", "from_the_defect_Å": 3.18, "in_the_perfect_film": "O at 2.08, 2.09, 2.11, 2.18 and 2.21 Å; nearest metal Ga at 3.07 Å", "moved_from_there_Å": 0.18, "s_electrons_gained_in_r²SCAN": 0.05, "initial-state_shift_in_r²SCAN_eV": 0.23, "of_which_the_change_from_the_perfect_film_eV": 0.24, "shift_with_the_hole_eV": {"r²SCAN": -0.22, "LAK": -0.28, "HSE06": -0.27}}], "other_atoms_within_4_Å": {"columns": "the atom (and its neighbours), its distance from the defect in Å, its initial-state shift in r²SCAN, and the change in that from the perfect film, in eV", "rows": ["O 138 (In2Ga) 2.34 0.03 0.05", "O 79 (In2Ga) 2.41 -0.57 -0.19", "In 17 (6 O) 2.65 0.37 0.01", "O 133 (In2Ga) 2.70 0.17 -0.05", "In 6 (6 O) 2.72 0.10 -0.20", "In 22 (5 O) 2.80 0.03 0.22", "In 15 (5 O) 2.98 -0.07 0.07", "O 96 (In2Ga) 3.00 0.04 -0.04", "Ga 43 (4 O) 3.15 0.11 -0.05", "O 142 (InGa2) 3.20 -0.14 -0.30", "O 146 (In2Ga2) 3.51 0.42 0.09", "O 75 (In2Ga) 3.52 0.04 0.04", "O 104 (In2Ga) 3.54 -0.66 -0.14", "O 82 (InGa2) 3.56 0.57 -0.04", "O 89 (In2Ga) 3.58 -0.23 0.10", "O 105 (In2Ga2) 3.69 0.06 -0.58", "Ga 26 (4 O) 3.75 -0.33 -0.25"]}, "initial-state_shifts_in_r²SCAN_of_the_cell's_107_O_other_than_a_hydroxyl's": {"mean_change_from_the_perfect_film_of_the_11_within_4_Å_eV": -0.1, "greatest_eV": {"here": 0.82, "at_the_same_sites_in_the_perfect_film": 0.82}, "number_over_+0.8_eV": {"here": 1, "at_the_same_sites_in_the_perfect_film": 1}}, "rough_addition_to_the_shifts_beside_the_defect_if_it_were_alone,_with_no_background_or_free_carriers,_as_a_point_charge_in_the_film's_calculated_static_permittivity_eV": -0.2, "mean_seconds_for_one_hole_on_16_vCPUs,_with_the_last_two_starting_from_r²SCAN's_orbitals": {"the start in PBEsol": 304, "r²SCAN": 474, "LAK": 600, "HSE06": 3193}, "run_times": ["r²SCAN ground state, with core levels and field gradients, in VASP, 2 runs (180 to 181 atoms): 746 to 780 s each on 16 vCPUs (AMD EPYC).", "single points with a core hole in r²SCAN, then LAK, then HSE06, in VASP, 3 runs (181 atoms): 4,097 to 5,259 s each on 16 vCPUs (AMD EPYC, Intel Xeon).", "LAK ground state, with core levels and field gradients, in VASP (181 atoms): 844 s on 16 vCPUs (AMD EPYC).", "HSE06 ground state, with core levels and field gradients, in VASP (181 atoms): 2,947 s on 16 vCPUs (AMD EPYC)."]}